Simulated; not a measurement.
{"formula": "GaTeCl", "space_group": "Pnnm", "property": "one free layer's structure and bands, and the energy to peel it off the crystal", "method": {"name": "r²SCAN+rVV10, with HSE06 for the gap that is marked so", "program": "dft", "known_error": "In our tests its exfoliation energies lay within the wide scatter of measurements for three crystals and 35% under the one measurement for a fourth, the gaps of 11 monolayers were on average a fifth narrower than tunnelling spectra give on a substrate (which itself narrows them), and the ionisation energies of three dichalcogenides were within 0.15 eV of the usual values on a substrate, so that with the narrow gaps their affinities came out 0.4 to 0.6 eV too large, while wide-gap BN's ionisation energy was 1.5 eV too small. Those tests were all without HSE06."}, "notes": ["X lies along the layer's a, and Y along its b.", "The layer's other figures leave out spin–orbit coupling.", "The shortest contact between the crystal's layers is Cl–Cl.", "The layer was relaxed with about 14 Å of vacuum between its images, keeping its symmetry, and wasn't tested for distortions or unstable vibrations. Its cell is converged to about 0.3% by its stress, with any steps made between relaxations in fixed cells.", "The space group and the ground state are the bulk crystal's, as are the sizes of the errors in the later notes, though their warnings about the method hold for the layer too.", "The remaining notes are on the crystal's structure and ground state.", "The gap in r²SCAN+rVV10 is typically 20 to 30% too narrow, by our tests.", "With spin–orbit coupling a gap in r²SCAN+rVV10 is usually too narrow, so it needn't be nearer the real one than the gap without."], "caution": "Some of these results are doubtful; see the notes after them.", "values": {"exfoliation_energy_meV_per_Å2": 15.5, "exfoliation_energy_meV_per_atom": 62, "layer_band_gap_eV": 2.71, "layer_gap_is_direct": false, "layer_least_direct_gap_eV": 2.88, "layer_valence_top_at": "Γ", "layer_conduction_bottom_at": "a point 0.7 of the way from Γ to Y", "layer_band_gap_hse06_eV": 3.2, "layer_band_gap_with_spin_orbit_eV": 2.56, "layer_ionisation_energy_eV": 6.81, "layer_electron_affinity_eV": 4.1, "layer_magnetic_order": "none", "layer_thickness_between_outermost_nuclei_Å": 5.2, "layer_strain_when_freed_percent": {"least": -0.4, "greatest": 0.1}, "layer_spacing_in_the_crystal_Å": 7.2, "shortest_contact_between_layers_Å": 3.48}, "structure": {"free_layer": {"layer_group_in_its_standard_setting": "pm2_1n", "cell": {"a": 4.089, "b": 5.825, "gamma": 90.0}, "columns": ["element", "x", "y", "height_Å"], "atoms": [["Ga", 0.0, 0.1309, -0.92], ["Ga", 0.5, 0.6309, 0.92], ["Te", 0.5, 0.8535, -1.36], ["Te", 0.0, 0.3535, 1.36], ["Cl", 0.0, 0.3679, -2.602], ["Cl", 0.5, 0.8679, 2.602]], "relaxed_in": "r²SCAN+rVV10"}, "bulk_crystal": {"cell": {"a": 5.847, "b": 14.401, "c": 4.086}, "sites": [["Ga", "4g", 0.0168, 0.1875, 0], ["Te", "4g", 0.2417, 0.3455, 0], ["Cl", "4g", 0.2622, 0.0727, 0]], "relaxed_in": "r²SCAN+rVV10", "starting_structure": "a measured one from the Crystallography Open Database"}}, "ground_state": {"method": "r²SCAN+rVV10", "program": "dft", "energy_above_hull_meV_per_atom": 0, "magnetic_order": "none"}, "notes_on_the_results": {"notes": ["Where the edges lie is less sure than the gap, since other valleys may come close.", "In HSE06, by the DFT code, at the same positions and without spin–orbit coupling, the layer's gap is 3.20 eV, indirect by 0.16 eV. The crystal's gap in HSE06 is 3.03 eV.", "In the DFT code's r²SCAN+rVV10, the layer's gap is 2.56 eV with spin–orbit coupling and 2.71 eV without.", "The remaining notes are on the crystal's structure and ground state.", "Learned potentials relaxed some other structures of this formula and put them higher, and DFT didn't calculate them, so one may still be lower."]}, "run_times": {"this_property": ["r²SCAN+rVV10 single point, 14 runs: from 9 s (6 atoms, 18 k-points, cell with vacuum) to 19 s (12 atoms, 48 k-points) on 4 vCPUs (AMD EPYC), summing to 3.9 min.", "r²SCAN+rVV10 relaxation in a fixed cell, 4 runs (6 atoms, 24 k-points, cell with vacuum): from 18 s (4 steps) to 22 s (5 steps) on 4 vCPUs (AMD EPYC), summing to 79 s.", "r²SCAN+rVV10 single point with band energies, 4 runs (6 atoms, cell with vacuum): from 16 s (20 k-points, bands at 16 k-points) to 30 s (24 k-points, bands at 44 k-points) on 4 vCPUs (AMD EPYC), summing to 86 s.", "HSE06 single point with band energies, 2 runs (24 k-points): 27 s (6 atoms, bands at 4 k-points, cell with vacuum) and 29 s (12 atoms, bands at 2 k-points) on 16 vCPUs (AMD EPYC).", "r²SCAN+rVV10+SOC single point with band energies, 2 runs (6 atoms, 18 k-points, cell with vacuum): 12 s (bands at 14 k-points) and 14 s (with a search for the band edges over many further k-points) on 16 vCPUs (AMD EPYC).", "Together these used 48 vCPU-minutes."]}}